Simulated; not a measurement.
{"formula": "Li2CoGeS4", "space_group": "Pc", "property": "surface energy and band edges", "of": {"face": "(0 0 1)", "terminations": ["LiGeS2, with S at 1.84 Å beneath it as cut", "S, with LiCo at 0.14 Å beneath it as cut"]}, "method": {"name": "r²SCAN on a slab, with HSE06 for the band edges that are marked so", "program": "dft"}, "notes": ["The cut breaks 4.9 Li–S (2.40 to 2.47 Å), 2.5 Co–S (2.28 Å) and 2.5 Ge–S (2.23 Å) bonds per nm², for the two new faces together.", "The slab's two sides differ, so its energy and stress are their means, and any pair of numbers is in the order of the terminations.", "The slab is bare and stoichiometric. A learned potential (PET-OMat) chose its cut and starting positions, from which r²SCAN relaxed it, with its middle held.", "The remaining notes are on the crystal's structure and ground state.", "r²SCAN can choose the wrong magnetic order, or give one to a crystal that really has none."], "caution": "Some of these results are doubtful; see the notes after them.", "values": {"mean_surface_energy_J_per_m2": null, "ionisation_energy_eV": null, "electron_affinity_eV": null}, "structure": {"cell": {"a": 6.215, "b": 6.517, "c": 9.993, "beta": 128.37}, "sites": [["Li", "2a", 0, 0.1587, 0], ["Li", "2a", 0.2518, 0.331, 0.7559], ["Co", "2a", 0.7422, 0.3227, 0.2477], ["Ge", "2a", 0.494, 0.1767, 0.5021], ["S", "2a", 0.1271, 0.1913, 0.4937], ["S", "2a", 0.3919, 0.3198, 0.2673], ["S", "2a", 0.6178, 0.1478, 0.0121], ["S", "2a", 0.8394, 0.3428, 0.7341]], "relaxed_in": "r²SCAN", "starting_structure": "a calculated one from the Materials Cloud three-dimensional crystals database, as copied in the data set Massive Atomic Diversity", "slab": {"atoms": 96, "thickness_A": 23.5, "surface_cell": {"a": 6.52, "b": 12.43, "gamma": 90.0}}}, "ground_state": {"method": "r²SCAN", "program": "dft", "energy_above_hull_meV_per_atom": 0, "magnetic_order": "antiferromagnetic"}, "notes_on_the_results": {"notes": ["The slab, or the cell that it's set against, may not have kept the crystal's state of spins and orbitals, since the slab has under a quarter of that cell's gap. So its figures are unreliable, and none is given as a value.", "The remaining notes are on the crystal's structure and ground state.", "Without a U, the gap in r²SCAN of a compound with moments on an open d shell can be several times too narrow."], "on_the_method": {"known_error": "None applies, since it gives no value."}}, "run_times": {"this_property": ["The learned potential PET-OMat, first guess at the structure, which DFT may not use (32 atoms): 9 s on 4 vCPUs (AMD EPYC).", "The learned potential PET-OMat, screening and relaxations of candidate slabs, 4 runs: from 78 s (at most 96 atoms, 1 face) to 7.3 min (at most 200 atoms, 8 faces) on 16 vCPUs (AMD EPYC), summing to 14 min.", "r²SCAN single point, 24 runs (spin-polarised): from 13 s (32 atoms, 24 k-points) to 43 min (96 atoms, 45 k-points, cell with vacuum) on 16 vCPUs, summing to 3.0 h.", "r²SCAN relaxation in a fixed cell, 10 runs (spin-polarised, cell with vacuum): from 65 s (64 atoms, 4 k-points, 5 steps) to 20 min (96 atoms, 18 k-points, 5 steps) on 16 vCPUs, summing to 70 min.", "r²SCAN single point with band energies, 4 runs (spin-polarised): from 14 s (32 atoms, 12 k-points, bands at 1 k-point) to 27 min (96 atoms, 45 k-points, bands at 17 k-points, cell with vacuum) on 16 vCPUs, summing to 42 min.", "HSE06 single point with band energies (32 atoms, 12 k-points, bands at 4 k-points, spin-polarised): 84 s on 16 vCPUs (Intel Xeon).", "HSE06 single point, 2 runs (4 k-points, spin-polarised, cell with vacuum): 12 min (64 atoms) and 23 min (96 atoms) on 16 vCPUs (Intel Xeon).", "HSE06 single point, 2 runs (64 atoms, 8 k-points, spin-polarised, cell with vacuum): 18 to 22 min each on 32 vCPUs (Intel Xeon).", "Together these used 113 vCPU-hours.", "These runs were for 5 cuts of its faces together."]}}